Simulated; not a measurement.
{"material": "amorphous SiO₂/largely crystalline HfO₂ with an oxide layer of 75% Pb and 25% Sm", "family": "dipole layers between amorphous silica and largely crystalline hafnia", "design": {"dopant": "Pb", "codopant": "Sm", "share": 25}, "added_cations_1e14_per_cm2": {"Pb": 5.44, "Sm": 1.81}, "method": "Learned potentials made this structure. NEP89 quenched the two films, and PET-MAD relaxed them, and then, with every mass set to 25 u, melted the middle of the stack at 5000 K, held it at 3200 K for 4.5 ps, cooled it to 1400 K in 9 ps and then to 100 K, and relaxed it. r²SCAN in our DFT code at 500 eV (PAW, Γ point, dipole correction) then relaxed it for up to 12 steps, towards 0.12 eV/Å. Atoms tagged 0 stayed where the potentials put them, and those tagged 2 moved as one body. The undoped stacks' and crystalline oxides' values were calculated beforehand in our DFT code, with the same PAW files. A threshold shift is the vacuum step of a blank, which is the same stack with a layer of HfO₂, less this stack's. The learned potential is poor for open 4f shells, so it melted Y in place of Sm, and only the DFT relaxation tells the two apart. There Sm is trivalent, with its 4f electrons held in the core, so their levels are left out of the gap.", "check_against_measurements": "This method missed its check: for six elements, differences between mean shifts were 0.32 V off, where 0.25 was allowed and predicting no change gives 0.44. That supports a large change's direction, and not its size. The other quantities are unchecked. No measured shift was compared for Pb. No measured shift was compared for Sm.", "limits": "There is no silicon channel, gate metal or fixed charge, and the layer was put at the interface by hand. The potentials have no explicit long-range electrostatics. PET-MAD's energies favour large dipoles more than r²SCAN's do, so it probably exaggerates differences between layers. The slab's free faces can set its gap. The melt's height is fixed by an assumed volume for each oxide, which the added thickness mostly repeats.", "note": "This is one small glass. Its step scatters from glass to glass by 0.6 to 1.2 V, depending on the layer, so only the mean of many is a prediction. A state's shares are as our DFT code divides it among the atoms, and another division would give other shares.", "caution": "Some of these results are doubtful; see the notes after them.", "zero_of_the_shifts": "The blank only adds HfO₂ to HfO₂, which should shift nothing, yet its vacuum step lies 0.26 ± 0.05 V from that of the stack with no layer, for an unknown cause. So the zero of these shifts is unsure by about that much, and those from the blank were mostly more negative than the measured ones.", "threshold_shift_of_all_cells_V": {"mean": -0.701, "standard_error": 0.072, "cells": 126, "mean_from_the_stack_with_no_layer": -0.436}, "r2SCAN": {"vacuum_step_hafnia_less_silica_eV": -1.567, "slab_gap_eV": 3.788, "highest_filled_state_shares": {"O": 0.71, "Si": 0.01, "Hf": 0.02, "Pb": 0.25, "Sm": 0.01}, "lowest_empty_state_shares": {"O": 0.44, "Si": 0.0, "Hf": 0.11, "Pb": 0.43, "Sm": 0.02}, "threshold_shift_V": 0.144, "largest_force_left_eV_per_angstrom": 0.087, "dopants": {"Pb": {"effective_coordination_number": 3.31, "oxygen_bond_angstrom": 2.35, "share_of_its_oxygens_on_Si": 0.37, "share_of_its_oxygens_on_Hf": 0.58}, "Sm": {"effective_coordination_number": 5.54, "oxygen_bond_angstrom": 2.338, "share_of_its_oxygens_on_Si": 0.82, "share_of_its_oxygens_on_Hf": 0.09}}, "Si_O_Si_bridges": 42, "oxygens_on_one_Si": 12, "O_O_bonds": 0}, "structure_from_the_learned_potentials": {"cell_angstrom": [10.5, 10.5, 30.0], "elements": "O O Si O O O O O O Si Si O Si Si Si O O O Si O O O Si O O O Si Si O O Si O O O Si O Si O O Si O O O O O Si O Si O Si Si O O Si Si Si O O O O O Si O O O O Si Si O O O O Hf Hf O Hf O O Hf O Hf O O Hf Hf O Hf O Hf O O O O O O Hf O O O O O Hf O Hf O O Hf Hf O O Hf O O O O O O O O O Hf O O O O Hf O O Hf Hf Hf O O Hf O Hf Hf O O O O O Hf O Pb O Pb Sm O O Pb O Sm O O O Pb O Pb Pb O", "tags": "10000100011111010100010000011110100100011101110110011100100100010010101011121212111122212122221111112211112121212221212212112212111122222222112211111111111111111", "positions_angstrom": [[5.434, 4.36, 10.411], [2.27, 1.735, 8.627], [4.449, 5.534, 6.429], [8.019, 7.15, 5.436], [8.524, 3.012, 6.661], [10.394, 7.265, 10.725], [5.318, 6.712, 5.688], [0.569, 9.319, 8.877], [6.514, 10.289, 7.927], [2.896, 0.741, 9.832], [3.079, 7.082, 11.98], [5.843, 8.682, 9.971], [10.163, 2.789, 13.17], [1.905, 9.966, 12.528], [6.81, 8.898, 8.744], [9.589, 1.507, 13.996], [5.598, 1.404, 6.064], [8.33, 9.063, 9.389], [6.651, 0.181, 6.329], [6.735, 7.722, 7.634], [9.37, 0.597, 8.08], [2.833, 10.396, 13.734], [8.494, 4.187, 7.774], [1.124, 5.967, 8.552], [9.398, 8.479, 7.127], [2.342, 7.92, 7.405], [1.857, 1.486, 7.039], [9.632, 3.758, 10.457], [5.653, 10.174, 12.103], [9.826, 4.946, 16.09], [9.869, 10.439, 14.309], [7.057, 4.287, 8.474], [7.526, 5.608, 14.924], [2.818, 5.676, 6.335], [5.484, 4.293, 8.819], [9.829, 6.54, 13.872], [4.62, 2.615, 6.561], [8.17, 0.663, 5.892], [8.886, 5.684, 7.357], [5.862, 8.619, 11.577], [0.336, 9.905, 13.02], [6.291, 4.448, 12.756], [1.88, 10.378, 6.807], [4.612, 7.624, 11.886], [9.886, 2.559, 11.538], [0.902, 6.179, 10.162], [4.791, 5.529, 8.024], [9.108, 5.342, 14.642], [7.051, 7.839, 12.313], [1.972, 9.331, 8.04], [1.638, 6.504, 7.085], [8.154, 4.337, 10.871], [1.195, 3.068, 13.497], [6.692, 3.823, 11.349], [9.27, 1.555, 6.757], [6.573, 7.714, 6.014], [2.465, 6.319, 10.701], [0.367, 1.914, 6.48], [4.869, 4.063, 5.829], [4.744, 1.931, 13.105], [4.868, 2.918, 8.163], [9.285, 6.987, 6.475], [3.149, 9.836, 9.032], [6.618, 2.173, 11.314], [9.59, 3.572, 8.802], [6.321, 9.27, 5.542], [5.306, 1.274, 11.754], [9.541, 9.507, 8.383], [1.985, 0.398, 11.161], [3.066, 2.214, 6.242], [0.406, 4.718, 10.727], [0.346, 6.641, 6.084], [5.046, 4.747, 20.447], [8.292, 5.124, 20.374], [10.183, 0.7, 20.975], [3.11, 0.892, 23.026], [6.971, 8.98, 19.855], [8.36, 9.984, 22.548], [4.874, 9.647, 20.233], [6.609, 7.579, 24.561], [0.488, 9.316, 17.437], [1.53, 0.398, 18.613], [10.094, 5.932, 20.996], [6.328, 2.03, 19.073], [10.11, 6.14, 23.038], [3.106, 4.766, 24.511], [8.363, 3.475, 24.134], [4.642, 8.024, 14.854], [4.861, 8.727, 24.132], [6.946, 3.646, 20.124], [1.361, 7.256, 22.745], [4.859, 2.011, 22.741], [4.86, 7.258, 22.743], [3.108, 10.016, 24.494], [4.832, 8.179, 18.822], [8.418, 10.297, 20.334], [3.089, 2.823, 17.318], [2.159, 8.384, 12.208], [9.914, 7.74, 17.0], [10.121, 9.244, 19.361], [10.108, 7.578, 24.56], [3.11, 6.139, 23.038], [3.073, 0.605, 20.85], [1.207, 4.822, 20.38], [4.819, 0.546, 18.8], [9.799, 4.231, 19.172], [6.609, 6.142, 23.035], [3.032, 1.805, 19.016], [10.114, 2.326, 24.554], [1.578, 2.997, 19.755], [8.36, 8.73, 24.132], [4.916, 4.536, 15.113], [8.365, 4.734, 22.555], [1.364, 2.01, 22.736], [1.356, 9.982, 22.547], [6.557, 0.741, 20.887], [6.612, 10.022, 24.504], [2.817, 8.568, 20.217], [4.866, 9.983, 22.548], [10.115, 4.768, 24.512], [1.347, 9.934, 20.445], [3.11, 2.322, 24.561], [6.558, 6.05, 20.952], [3.203, 6.007, 16.816], [4.856, 4.732, 22.555], [4.86, 3.475, 24.136], [4.512, 2.919, 19.888], [6.611, 4.769, 24.506], [3.176, 7.039, 18.639], [4.36, 4.283, 16.977], [9.964, 5.958, 17.759], [3.114, 5.676, 20.721], [8.359, 7.259, 22.743], [10.112, 0.891, 23.028], [6.61, 2.328, 24.557], [1.36, 8.726, 24.132], [6.61, 0.893, 23.029], [3.113, 7.576, 24.564], [10.11, 10.02, 24.503], [8.362, 2.01, 22.741], [2.216, 8.419, 17.439], [4.772, 5.497, 18.636], [1.363, 3.475, 24.134], [1.36, 4.731, 22.552], [6.635, 3.151, 14.624], [1.264, 6.048, 18.77], [10.199, 2.291, 18.125], [5.672, 6.33, 13.866], [8.21, 1.167, 18.845], [4.27, 1.32, 10.475], [6.879, 7.949, 17.866], [0.1, 10.333, 15.774], [9.293, 8.035, 12.501], [3.248, 6.012, 13.198], [9.167, 3.976, 13.705], [8.625, 9.489, 14.088], [2.461, 7.329, 15.183], [8.196, 6.249, 18.695], [4.724, 10.259, 14.762], [2.972, 3.659, 12.431], [5.982, 3.04, 17.407]]}, "structure_after_r2SCAN": {"cell_angstrom": [10.5, 10.5, 30.0], "elements": "O O Si O O O O O O Si Si O Si Si Si O O O Si O O O Si O O O Si Si O O Si O O O Si O Si O O Si O O O O O Si O Si O Si Si O O Si Si Si O O O O O Si O O O O Si Si O O O O Hf Hf O Hf O O Hf O Hf O O Hf Hf O Hf O Hf O O O O O O Hf O O O O O Hf O Hf O O Hf Hf O O Hf O O O O O O O O O Hf O O O O Hf O O Hf Hf Hf O O Hf O Hf Hf O O O O O Hf O Pb O Pb Sm O O Pb O Sm O O O Pb O Pb Pb O", "tags": "10000100011111010100010000011110100100011101110110011100100100010010101011121212111122212122221111112211112121212221212212112212111122222222112211111111111111111", "positions_angstrom": [[5.402, 4.39, 10.404], [2.27, 1.735, 8.627], [4.449, 5.534, 6.429], [8.019, 7.15, 5.436], [8.524, 3.012, 6.661], [10.285, 7.279, 10.584], [5.318, 6.712, 5.688], [0.569, 9.319, 8.877], [6.514, 10.289, 7.927], [2.882, 0.756, 9.824], [2.898, 7.236, 11.965], [5.793, 8.657, 9.922], [10.042, 2.894, 13.153], [1.739, 10.095, 12.497], [6.81, 8.898, 8.744], [9.324, 1.664, 13.937], [5.598, 1.404, 6.064], [8.323, 9.073, 9.398], [6.651, 0.181, 6.329], [6.735, 7.722, 7.634], [9.37, 0.597, 8.08], [2.655, 10.491, 13.723], [8.494, 4.187, 7.774], [1.124, 5.967, 8.552], [9.398, 8.479, 7.127], [2.342, 7.92, 7.405], [1.857, 1.486, 7.039], [9.588, 3.798, 10.452], [5.652, 10.235, 12.027], [9.678, 5.08, 16.05], [9.637, 10.602, 14.204], [7.057, 4.287, 8.474], [7.389, 5.686, 14.923], [2.818, 5.676, 6.335], [5.484, 4.293, 8.819], [9.696, 6.667, 13.848], [4.62, 2.615, 6.561], [8.17, 0.663, 5.892], [8.886, 5.684, 7.357], [5.74, 8.688, 11.524], [0.161, 10.116, 12.949], [6.218, 4.509, 12.755], [1.88, 10.378, 6.807], [4.406, 7.834, 11.864], [9.829, 2.605, 11.53], [0.841, 6.198, 10.132], [4.791, 5.529, 8.024], [8.971, 5.454, 14.59], [6.878, 7.844, 12.268], [1.972, 9.331, 8.04], [1.638, 6.504, 7.085], [8.11, 4.387, 10.862], [1.069, 3.102, 13.549], [6.649, 3.876, 11.363], [9.27, 1.555, 6.757], [6.573, 7.714, 6.014], [2.376, 6.423, 10.692], [0.367, 1.914, 6.48], [4.869, 4.063, 5.829], [4.716, 1.91, 13.137], [4.868, 2.918, 8.163], [9.285, 6.987, 6.475], [3.149, 9.836, 9.032], [6.581, 2.229, 11.33], [9.59, 3.572, 8.802], [6.321, 9.27, 5.542], [5.279, 1.32, 11.753], [9.541, 9.507, 8.383], [1.913, 0.465, 11.115], [3.066, 2.214, 6.242], [0.358, 4.758, 10.738], [0.346, 6.641, 6.084], [4.706, 5.036, 20.284], [7.93, 5.417, 20.224], [9.814, 1.028, 20.804], [2.739, 1.234, 22.858], [6.614, 9.268, 19.726], [7.989, 10.326, 22.379], [4.523, 9.957, 20.083], [6.238, 7.92, 24.393], [0.182, 9.545, 17.329], [1.171, 0.687, 18.45], [9.727, 6.261, 20.832], [5.983, 2.315, 18.935], [9.739, 6.481, 22.869], [2.735, 5.107, 24.343], [7.992, 3.817, 23.966], [4.445, 8.227, 14.899], [4.49, 9.068, 23.964], [6.585, 3.933, 19.992], [0.99, 7.598, 22.577], [4.488, 2.352, 22.573], [4.489, 7.6, 22.575], [2.737, 10.358, 24.326], [4.473, 8.483, 18.688], [8.072, 10.589, 20.162], [2.769, 3.061, 17.121], [1.913, 8.496, 12.181], [9.594, 7.983, 16.856], [9.769, 9.521, 19.238], [9.737, 7.92, 24.392], [2.739, 6.481, 22.87], [2.709, 0.929, 20.685], [0.842, 5.122, 20.229], [4.473, 0.834, 18.632], [9.469, 4.501, 19.076], [6.238, 6.484, 22.866], [2.685, 2.089, 18.836], [9.743, 2.667, 24.386], [1.264, 3.32, 19.565], [7.989, 9.071, 23.964], [4.607, 4.607, 14.957], [7.994, 5.076, 22.386], [0.993, 2.351, 22.567], [0.984, 10.323, 22.379], [6.195, 1.051, 20.724], [6.241, 10.363, 24.336], [2.46, 8.877, 20.091], [4.494, 10.324, 22.38], [9.744, 5.11, 24.344], [0.997, 10.241, 20.3], [2.739, 2.664, 24.393], [6.202, 6.358, 20.787], [2.872, 6.224, 16.699], [4.484, 5.074, 22.387], [4.488, 3.817, 23.968], [4.156, 3.222, 19.693], [6.239, 5.11, 24.338], [2.861, 7.292, 18.525], [4.036, 4.52, 16.835], [9.636, 6.222, 17.638], [2.765, 5.99, 20.534], [7.988, 7.6, 22.575], [9.741, 1.232, 22.86], [6.239, 2.67, 24.389], [0.989, 9.067, 23.964], [6.239, 1.234, 22.861], [2.741, 7.918, 24.395], [9.738, 10.361, 24.334], [7.99, 2.351, 22.573], [1.908, 8.673, 17.325], [4.497, 5.799, 18.478], [0.992, 3.816, 23.965], [0.989, 5.072, 22.384], [6.504, 3.301, 14.687], [0.91, 6.365, 18.646], [9.874, 2.582, 17.929], [5.506, 6.51, 13.835], [7.847, 1.44, 18.662], [4.23, 1.36, 10.49], [6.511, 8.193, 17.737], [-0.142, 10.537, 15.666], [9.163, 8.138, 12.359], [3.062, 6.221, 13.217], [9.07, 4.12, 13.637], [8.415, 9.636, 13.97], [2.201, 7.6, 15.076], [7.842, 6.496, 18.528], [4.498, 10.456, 14.832], [2.963, 3.758, 12.713], [5.696, 3.335, 17.27]]}, "notes_on_the_results": {"known_limit": "Where our DFT code holds a lanthanide's 4f shell in the core, it uses pslibrary's PAW files with an added f projector. That projector was set by agreement with VASP, so a repeat in VASP isn't wholly independent. "}, "run_times": ["melt and quench of 2 cells with the learned potential PET-MAD, 64 runs (161 atoms): 2,015 to 6,331 s each on 4 vCPUs (AMD EPYC, Intel Xeon).", "r²SCAN relaxation in our DFT code, 127 runs (161 atoms): 126 to 974 s each on 16 vCPUs (AMD EPYC, Intel Xeon).", "HSE06 single point in our DFT code, 4 runs (161 atoms): 677 to 1,255 s each on 16 vCPUs (AMD EPYC, Intel Xeon)."]}